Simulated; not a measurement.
{"formula": "Pu2Br3F2", "space_group": "C2/m", "property": "Bader charges", "method": {"name": "r²SCAN+U (U = 1 eV on Pu), with Bader's analysis of the density", "program": "our DFT code", "known_error": "In our tests on over 100 crystals, our DFT code's and VASP's mean charges of an element differed by 0.01 e in the median, and by about 0.3 e at most, in perchlorates, where our DFT code's match a calculation with all the electrons."}, "notes": ["Sites are numbered by element in the order of the structure's list, and are given only where an element's atoms differ by 0.05 e or more.", "A Bader charge is not an oxidation state: in a salt it's usually smaller, and in an alloy it also counts how the atoms share the space.", "Our own script averages the atoms' charges, and gives any maximum of the density on a bond between two like atoms of a non-metal or metalloid to those atoms.", "The values leave out spin–orbit coupling.", "The remaining notes are on the crystal's structure and ground state.", "An order of f orbitals can distort a crystal far more here than it really does.", "r²SCAN+U can choose the wrong magnetic order, or give one to a crystal that really has none."], "caution": "The crystal's structure or ground state is in some doubt; see the notes after the results.", "values": {"mean_charges_e": {"Pu": 1.89, "Br": -0.72, "F": -0.81}, "charges_of_unlike_sites_e": {"Br1": -0.76, "Br2": -0.71}, "mean_basin_volumes_Å3": {"Pu": 21.9, "Br": 36.9, "F": 13.7}}, "structure": {"cell": {"a": 13.648, "b": 4.101, "c": 6.691, "beta": 98.75}, "sites": [["Pu", "4i", 0.3268, 0, 0.8009], ["Br", "2a", 0, 0, 0], ["Br", "4i", 0.1341, 0, 0.5206], ["F", "4i", 0.2463, 0, 0.111]], "relaxed_in": "r²SCAN+U (U = 1 eV on Pu)", "starting_structure": "a calculated one from the Alexandria database"}, "ground_state": {"method": "r²SCAN+U", "program": "our DFT code", "energy_above_hull_meV_per_atom": 21, "magnetic_order": "ferromagnetic", "kind_of_order_is_decided_in_this_method": false}, "notes_on_the_results": {"notes": ["The remaining notes are on the crystal's structure and ground state.", "The ground state's moments on plutonium are the spins alone, without the orbital moments that spin–orbit coupling brings. The real moments on plutonium, and their order, may be quite different, or they may vanish.", "The magnetic order is undecided, since the lowest states are too close to rank with confidence.", "An order of the f orbitals strains the crystal by up to 1.1% and shifts atoms by up to 0.07 Å, which is averaged out in the structure that is given."]}, "run_times": {"this_property": ["Our DFT code, r²SCAN+U single point with Bader charges (7 atoms, 540 k-points, spin-polarised): 3.6 min on 16 vCPUs (Intel Xeon)."]}}